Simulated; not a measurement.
{"formula": "Sc5RhIr4", "space_group": "P4/mmm", "property": "relaxed structure and formation energy", "method": {"name": "r²SCAN", "program": "our DFT code", "known_error": "On alloys and other crystals with few anions or none in our tests, it missed measured formation enthalpies by 0.05 eV per atom and volumes by 1.5% on average. Its competing phases and elements may have used any of our builds. Put on one zero, their energies agreed within 0.13 meV per atom in nine of ten, but about one magnetic run in fifty ended in another state."}, "notes": ["A learned potential took the relaxation's first steps, and DFT finished it. No distortion of lower symmetry was looked for, except any that an order of spins or orbitals brings, so the crystal may be unstable against one.", "The values with spin–orbit coupling rest on a further run, with no atom moved. All the others leave it out. In our tests on six compounds, our DFT code and VASP differed by 0.01 eV per atom on average in the coupling's effect on the formation energy.", "The hull is built from a list of measured and predicted phases of these elements, in the same method. Most of those were relaxed by a learned potential and then loosely by DFT, which in a few left the potential's cell as it was.", "In our tests the cohesive energies of 22 transition metals missed by 0.4 eV per atom on average, and a compound carries its elements' errors in proportion.", "The states at the Fermi level are averaged over about 0.1 eV.", "A label such as Sc1 counts that element's sites, in the structure's order.", "The formation energy is relative to hcp Sc (ferromagnetic in r²SCAN, unlike the real metal; the moments lower that metal by about 40 meV per Sc atom), fcc Rh and fcc Ir.", "Our list of phases has no other structure of this formula, so none was compared."], "values": {"formation_energy_eV_per_atom": -1.113, "energy_above_hull_meV_per_atom": 5, "cohesive_energy_eV_per_atom": 6.52, "band_gap_eV": 0.0, "states_at_fermi_level_per_eV_per_atom": 0.21, "unenhanced_sommerfeld_coefficient_mJ_per_K2_per_mol_of_atoms": 0.49, "density_g_per_cm3": 11.0, "volume_Å3_per_atom": 16.56, "magnetic_order": "none", "formation_energy_with_spin_orbit_eV_per_atom": -1.096, "band_gap_with_spin_orbit_eV": 0.0, "states_at_fermi_level_with_spin_orbit_per_eV_per_atom": 0.19, "dimensions_of_bonding": 3, "is_polar": false, "nearest_neighbours_Å": {"Sc–Ir": 2.78, "Sc–Rh": 2.78}, "neighbours": {"Sc1": "8 Ir at 2.78 Å and 6 Sc (4 at 3.21 and 2 at 3.23 Å)", "Sc2": "8 Ir (4 at 2.78 and 4 at 2.79 Å) and 6 Sc (4 at 3.21 and 2 at 3.23 Å)", "Sc3": "4 Rh at 2.78 Å, 4 Ir at 2.78 Å and 6 Sc (1 at 3.20, 4 at 3.21 and 1 at 3.23 Å)", "Rh": "8 Sc at 2.78 Å, 2 Ir at 3.21 Å and 4 Rh at 3.21 Å", "Ir1": "8 Sc at 2.78 Å and 6 Ir (4 at 3.21 and 2 at 3.23 Å)", "Ir2": "8 Sc (4 at 2.78 and 4 at 2.79 Å), 1 Rh at 3.21 Å and 5 Ir (4 at 3.21 and 1 at 3.23 Å)"}, "lowest_mixture_of_other_formulas": [{"formula": "ScIr", "space_group": "Pm-3m", "share_of_atoms": 0.6, "formation_energy_eV_per_atom": -1.122, "structure_is_from": "the Materials Project"}, {"formula": "Sc2RhIr", "space_group": "Fm-3m", "share_of_atoms": 0.4, "formation_energy_eV_per_atom": -1.112, "structure_is_from": "the Materials Project"}], "energy_above_that_mixture_meV_per_atom": 5}, "structure": {"cell": {"a": 3.206, "c": 16.11}, "sites": [["Sc", "1a", 0, 0, 0], ["Sc", "2g", 0, 0, 0.2003], ["Sc", "2g", 0, 0, 0.4006], ["Rh", "1d", 0.5, 0.5, 0.5], ["Ir", "2h", 0.5, 0.5, 0.1003], ["Ir", "2h", 0.5, 0.5, 0.301]], "relaxed_in": "r²SCAN", "before_relaxation": {"source": "a calculated one from the Alexandria database", "space_group": "P4/mmm", "cell": {"a": 3.157, "c": 16.901}, "sites": [["Sc", "1a", 0, 0, 0], ["Sc", "2g", 0, 0, 0.2003], ["Sc", "2g", 0, 0, 0.4002], ["Rh", "1d", 0.5, 0.5, 0.5], ["Ir", "2h", 0.5, 0.5, 0.1003], ["Ir", "2h", 0.5, 0.5, 0.3009]]}}, "notes_on_the_results": {"notes": ["The relaxed crystal is itself among the listed phases, one from Alexandria.", "No lower state came from starting with parallel or opposed spins.", "It has no gap, as the valence and conduction bands overlap, by at least 0.59 eV.", "With spin–orbit coupling it has no gap, as the valence and conduction bands overlap by at least 0.45 eV. Without it there is none, as they overlap by at least 0.59 eV. The two overlaps come from different k-points, so a change in them needn't all be the coupling's."]}, "run_times": {"relaxation_and_ground_state": ["The learned potential PET-MAD, first guess at the structure, which DFT may not use (10 atoms): 16 s on 4 vCPUs (AMD EPYC).", "Our DFT code, r²SCAN single point, 6 runs (10 atoms): from 12 s (256 k-points, light settings) to 26 s (256 k-points, spin-polarised, light settings) on 4 vCPUs (AMD EPYC), summing to 1.9 min.", "Our DFT code, r²SCAN single point, 4 runs (20 atoms, 128 k-points, spin-polarised, light settings): 13 to 17 s each on 16 vCPUs (AMD EPYC), summing to 61 s.", "Our DFT code, r²SCAN relaxation (10 atoms, 256 k-points, 4 steps): 8 s on 16 vCPUs (AMD EPYC).", "Our DFT code, r²SCAN single point with band energies, 2 runs (10 atoms, 288 k-points): 14 s (bands at 145 k-points) and 15 s (bands at 430 k-points) on 16 vCPUs (AMD EPYC).", "Our DFT code, r²SCAN single point with band energies, 2 runs (10 atoms, 288 k-points): 18 s (bands at 32 k-points) and 21 s (bands at 36 k-points) on 4 vCPUs (AMD EPYC).", "Our DFT code, r²SCAN single point with density of states (10 atoms, 162 k-points, 1,296-point k-mesh for the density of states): 26 s on 4 vCPUs (AMD EPYC).", "Our DFT code, r²SCAN+SOC single point with density of states (10 atoms, 162 k-points, 1,296-point k-mesh for the density of states): 32 s on 16 vCPUs (AMD EPYC).", "Our DFT code, r²SCAN+SOC single point with band energies (10 atoms, 162 k-points, bands at 13 k-points): 9 s on 16 vCPUs (AMD EPYC).", "Together these used 50 vCPU-minutes."]}}